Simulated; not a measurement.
{"formula": "C9H11NO3S", "space_group": "P-1", "property": "refractive index and optical absorption", "method": {"name": "r²SCAN+rVV10 by independent particles, moved to HSE06's gap, without excitons, local fields, phonons or spin–orbit coupling", "program": "dft", "known_error": "In our tests on three crystals of molecules or rare-gas atoms the refractive index was 6 to 9% too high, partly because their relaxed cells are denser than the measured ones."}, "notes": ["Local fields, which are strong in a molecule or a molecular ion, would lower the index most along its bonds, and can halve the birefringence, though they hardly changed a carbonate's.", "The onsets rest on HSE06's gap, which is too narrow in such crystals, and leave out excitons, which lower a real edge and so take back much of that error, or reverse it. In our two tests, that gap lay 0.3 and 0.4 eV above the measured edge of absorption.", "Coordinates of k are in the reciprocal axes of the conventional cell.", "The remaining notes are on the crystal's structure and ground state.", "In a crystal of molecules, the gap in r²SCAN+rVV10 was typically 35 to 45% narrower than by G₀W₀ in our tests."], "structure": {"cell": {"a": 5.518, "b": 9.384, "c": 9.152, "alpha": 99.08, "beta": 98.93, "gamma": 104.97}, "sites": [["C", "2i", 0.0129, 0.1555, 0.2088], ["C", "2i", 0.049, 0.9999, 0.2041], ["C", "2i", 0.0947, 0.3755, 0.1551], ["C", "2i", 0.1238, 0.2595, 0.3702], ["C", "2i", 0.1732, 0.4174, 0.3312], ["C", "2i", 0.194, 0.6869, 0.8824], ["C", "2i", 0.1996, 0.1153, 0.7969], ["C", "2i", 0.2456, 0.8236, 0.8494], ["C", "2i", 0.3668, 0.2196, 0.4285], ["H", "2i", -0.0128, 0.2372, 0.4444], ["H", "2i", 0.0618, 0.4857, 0.3801], ["H", "2i", 0.1181, 0.9654, 0.1026], ["H", "2i", 0.1859, 0.4597, 0.0965], ["H", "2i", 0.2782, 0.089, 0.6968], ["H", "2i", 0.3262, 0.6238, 0.9117], ["H", "2i", 0.3461, 0.1292, 0.8972], ["H", "2i", 0.376, 0.4804, 0.365], ["H", "2i", 0.4292, 0.8965, 0.8431], ["H", "2i", 0.43, 0.2508, 0.5513], ["H", "2i", 0.4768, 0.7261, 0.6223], ["O", "2i", 0.0396, 0.7102, 0.2057], ["O", "2i", 0.1735, 0.2403, 0.1231], ["O", "2i", 0.3701, 0.3709, 0.8111], ["N", "2i", 0.1718, 0.2705, 0.8011], ["S", "2i", 0.2941, 0.0156, 0.3711]], "relaxed_in": "r²SCAN+rVV10", "starting_structure": "a measured one from the Crystallography Open Database"}, "values": {"refractive_index_at_long_wavelengths": 1.73, "electronic_permittivity": 2.98, "refractive_index_at_589_nm": 1.75, "refractive_index_at_589_nm_by_polarisation": {"at 19° from c": 1.66, "at 34° from b": 1.78, "at 49° from a": 1.81}, "birefringence_at_long_wavelengths": 0.135, "birefringence_at_589_nm": 0.145, "abbe_number": 37, "onset_of_direct_absorption_at_1_per_μm_eV": 3.39, "onset_above_band_gap_eV": 0.16, "onset_of_direct_absorption_at_10_per_μm_eV": 6.02, "direct_absorption_at_589_nm_per_μm": 0, "efficiency_of_an_ideal_solar_cell_0.5_μm_thick_by_direct_absorption_percent": 1.2}, "ground_state": {"method": "r²SCAN+rVV10", "program": "dft", "energy_above_hull_meV_per_atom": 366, "magnetic_order": "none"}, "notes_on_the_results": {"notes": ["Every transition is moved up by 1.14 eV, which makes the least direct gap 3.33 eV, as in HSE06. The band gap in HSE06 is 3.23 eV, and without phonons nothing is absorbed between the two.", "The transition across r²SCAN+rVV10's least direct gap, at the zone-boundary point k = (0.5, 0, 0), is forbidden or nearly so: its Kane energy 2|p|²/m is under 0.01 eV. No transition at that point up to 3.0 eV higher has a mean Kane energy of 1 eV.", "Some polarisation reaches 1 per μm at 3.34 eV, and each has done so by 4.55 eV. But they don't all reach it at once until 5.62 eV.", "Up to 10 eV, the mean ε₂, smoothed by 0.1 eV, has peaks of 0.30 at 4.4 eV, 3.1 at 6.3 eV, 2.2 at 7.9 eV and 2.6 at 9.7 eV.", "The remaining notes are on the crystal's structure and ground state.", "Its volume ends 9% smaller and its cell's c ends 6% shorter than in the measured structure from which it began. The calculation leaves out thermal and zero-point expansion."]}, "run_times": {"this_property": ["HSE06 single point with band energies (50 atoms, 24 k-points, bands at 4 k-points): 31 s on 32 vCPUs (Intel Xeon).", "r²SCAN+rVV10 single point with independent-particle optics (50 atoms, 45 k-points, 189 bands, k·p interpolation between the k-points): 48 s on 16 vCPUs (Intel Xeon).", "r²SCAN+rVV10 single point with independent-particle optics (50 atoms, 45 k-points, 1 k-point for the optics, 64 empty bands): 32 s on 16 vCPUs (Intel Xeon).", "Together these used 38 vCPU-minutes."]}}